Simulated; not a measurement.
{"formula": "Ba2CaCu2HgO6", "space_group": "P4/mmm", "property": "orbital make-up of the electronic states", "method": {"name": "r²SCAN+U (U = 3 eV on Cu), with Löwdin's projections of the states", "program": "our DFT code", "known_error": "In our tests on eleven compounds of Cr to Ni, VASP's U, which acts on other orbitals than our DFT code's, gave the d states 1 to 9 points more of the valence edge, in one made the lowest empty state another band's, and moved the d states' centre up by up to 0.4 eV and the anion's p down by up to 0.6 in the five where those were compared, while another choice of orbitals often changes a share by 10 to 60% of itself."}, "notes": ["Our DFT code projects the states on free atoms' orbitals, made orthogonal by Löwdin's method, and our own script averages over energy, so counts and shares are approximate.", "A shell's centre is the mean energy of the middle 80% of its filled states, over all its element's atoms, and its marks are the means around their 10% and 90% points. Its count includes its share of the bonds, so a formally empty shell has one too.", "What a shell has below the lowest energy that is counted, as in the 2s bands of N, O and F, is left out, so its count can be short.", "Energies are from the valence-band top, and states are counted down to −12 eV, or −17 for Ba 5p and Hg 5d. A shell may have gaps between its marks, so its centre is a mean and needn't be a level. Weight in a distant band can pull a mark far out, and the centre too.", "The U lowers the filled states of the shell that it acts on and raises the empty ones, so these figures depend on its size.", "The shares of the highest filled and the lowest empty state are means over any states that are degenerate with them. Those within 0.3 eV can differ, since a flatter band nearby can outweigh that state.", "The rest of the states lies in shells that aren't named, such as most elements' outer s, or in no orbital, as between the atoms. At the lowest empty state it is so large that the named shells are a poor description. Most metals' empty p shells aren't projected on, so their neighbours' counts and shares take in part of that weight.", "The empty d shells of Ba and Ca are projected on for the shares, and not for the counts.", "The d shells of Ba and Ca are wide enough to take in part of the neighbours' states, so their weight in the filled states can be too high.", "These states are calculated without spin–orbit coupling, which would split Ba 5p and Hg 5d.", "The remaining notes are on the crystal's structure and ground state.", "In our tests on ten oxides and oxychlorides of divalent Cu, the gap in r²SCAN with a U missed measured ones by 0.4 eV on average, and was from 1.0 too narrow to 0.4 too wide.", "r²SCAN+U can choose the wrong magnetic order, or give one to a crystal that really has none."], "caution": "The crystal's structure or ground state is in some doubt; see the notes after the results.", "structure": {"cell": {"a": 3.874, "c": 12.791}, "sites": [["Ba", "2g", 0, 0, 0.2704], ["Ca", "1a", 0, 0, 0], ["Cu", "2h", 0.5, 0.5, 0.1178], ["Hg", "1d", 0.5, 0.5, 0.5], ["O", "2h", 0.5, 0.5, 0.3457], ["O", "4i", 0, 0.5, 0.1215]], "relaxed_in": "r²SCAN+U (U = 3 eV on Cu)", "starting_structure": "a calculated one from the Materials Project"}, "values": {"filled_shells": {"Ba 5p": {"electrons_per_atom": 5.9, "centre_eV": -11.68, "lower_mark_eV": -12.0, "upper_mark_eV": -10.7}, "Cu 3d": {"electrons_per_atom": 9.2, "centre_eV": -4.0, "lower_mark_eV": -5.5, "upper_mark_eV": -1.7}, "Hg 5d": {"electrons_per_atom": 9.6, "centre_eV": -7.8, "lower_mark_eV": -8.1, "upper_mark_eV": -6.8}, "O 2p": {"electrons_per_atom": 5.3, "centre_eV": -2.63, "lower_mark_eV": -5.5, "upper_mark_eV": -1.0}}, "shares_within_0.3_eV_of_the_valence_band_top_percent": {"O 2p": 75, "Cu 3d": 20, "the rest": 4}, "shares_within_0.3_eV_of_the_conduction_band_bottom_percent": {"Cu 3d": 29, "Ba 5d": 19, "O 2p": 16, "the rest": 36}, "shares_of_the_highest_filled_state_percent": {"O 2p": 77, "Cu 3d": 19, "the rest": 3}, "shares_of_the_lowest_empty_state_percent": {"Ba 5d": 37, "O 2p": 12, "the rest": 51}}, "ground_state": {"method": "r²SCAN+U", "program": "our DFT code", "energy_above_hull_meV_per_atom": 2, "magnetic_order": "antiferromagnetic"}, "notes_on_the_results": {"notes": ["The highest energy at which Ba 5p holds most of the states is −11.27 eV, and the next band begins 2.95 eV above that.", "The remaining notes are on the crystal's structure and ground state.", "The electrons with a U may settle in several states, and this is the lowest that a search found in this cell."]}, "run_times": {"this_property": ["Our DFT code, r²SCAN+U single point with density of states, 2 runs (24 atoms, 75 k-points, 500-point k-mesh for the density of states, spin-polarised): 32 to 39 s each on 16 vCPUs (AMD EPYC).", "Of these, the runs added for the analysis of the shells (methods run: r²SCAN+U) used 10 vCPU-minutes.", "Of these, the runs added for the analysis of the band edges (methods run: r²SCAN+U) used 8.5 vCPU-minutes.", "A calculation may also rest on runs that weren't added for it."]}}